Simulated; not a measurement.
{"formula": "Ti4Pd3Cu4", "space_group": "Immm", "property": "Bader charges", "method": {"name": "r²SCAN, with Bader's analysis of the density", "program": "our DFT code", "known_error": "In our tests on over 100 crystals, our DFT code's and VASP's mean charges of an element differed by 0.01 e in the median, and by about 0.3 e at most, in perchlorates, where our DFT code's match a calculation with all the electrons."}, "notes": ["Sites are numbered by element in the order of the structure's list, and are given only where an element's atoms differ by 0.05 e or more.", "A Bader charge is not an oxidation state: in a salt it's usually smaller, and in an alloy it also counts how the atoms share the space.", "Our own script averages the atoms' charges, and gives any maximum of the density on a bond between two like atoms of a non-metal or metalloid to those atoms.", "Electrons between the atoms, as in an electride, count as an atom's unless the density has a maximum there.", "The remaining notes are on the crystal's structure and ground state.", "r²SCAN can give a metal moments that are too large, or that the real one lacks, and can choose the wrong order."], "caution": "The crystal's structure or ground state is in some doubt; see the notes after the results.", "values": {"mean_charges_e": {"Ti": 1.35, "Pd": -1.12, "Cu": -0.51}, "charges_of_unlike_sites_e": {"Pd1": -1.39, "Pd2": -0.98, "Cu1": -0.45, "Cu2": -0.57}, "mean_basin_volumes_Å3": {"Ti": 10.3, "Pd": 19.0, "Cu": 14.3}}, "structure": {"cell": {"a": 2.861, "b": 3.588, "c": 30.272}, "sites": [["Ti", "4i", 0, 0, 0.1842], ["Ti", "4i", 0, 0, 0.45], ["Pd", "2a", 0, 0, 0], ["Pd", "4i", 0, 0, 0.3613], ["Cu", "4i", 0, 0, 0.0932], ["Cu", "4i", 0, 0, 0.2697]], "relaxed_in": "r²SCAN", "starting_structure": "a calculated one from the Alexandria database"}, "ground_state": {"method": "r²SCAN", "program": "our DFT code", "energy_above_hull_meV_per_atom": 53, "magnetic_order": "antiferromagnetic", "kind_of_order_is_decided_in_this_method": false}, "notes_on_the_results": {"notes": ["The remaining notes are on the crystal's structure and ground state.", "The magnetic order is undecided, since the lowest states are too close to rank with confidence."]}, "run_times": {"this_property": ["Our DFT code, r²SCAN single point with Bader charges (22 atoms, 324 k-points, spin-polarised): 1.9 min on 16 vCPUs (AMD EPYC)."]}}